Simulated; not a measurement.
{"formula": "LiBiS2", "space_group": "R-3m", "property": "electric field gradients and quadrupole couplings", "method": {"name": "r²SCAN", "program": "our DFT code", "known_error": "In our tests on 74 crystals, 83 quadrupole couplings of various elements lay typically 10% from the measured ones, and within 25% four times in five, though small ones can be far off."}, "notes": ["The gradients are for atoms at rest. Vzz is the tensor's principal value of largest size. A coupling is the size of eQVzz/h, for the isotope's tabulated quadrupole moment Q (Stone, IAEA, INDC(NDS)-0833, 2021, and for Bi arXiv:2503.19488). The gradients are calculated with harder PAW data than usual, which can change the gradients at elements other than Bi by about a tenth.", "Spin–orbit coupling is left out, which can move the gradients at and beside Bi. In our tests it moved some heavy elements' by next to nothing, and Bi's in Bi₂Se₃ by over half.", "The remaining notes are on the crystal's structure and ground state.", "Without spin–orbit coupling, the gap in r²SCAN of a compound of Pb, Bi or Po can be far wider than the real one, as it is in PbTe and Bi₂Te₃.", "With spin–orbit coupling a gap in r²SCAN is usually too narrow, so it needn't be nearer the real one than the gap without."], "values": {"sites": {"Li": {"Vzz_1e21_V_per_m2": 0.021, "asymmetry": 0.0, "isotope": "7Li", "quadrupole_coupling_size_MHz": 0.02, "highest_NQR_line_MHz": 0.01}, "Bi": {"Vzz_1e21_V_per_m2": 4.44, "asymmetry": 0.0, "Vzz_axis": "along c", "isotope": "209Bi", "quadrupole_coupling_size_MHz": 45.3, "highest_NQR_line_MHz": 7.55}, "S": {"Vzz_1e21_V_per_m2": 0.57, "asymmetry": 0.0, "isotope": "33S", "quadrupole_coupling_size_MHz": 0.959, "highest_NQR_line_MHz": 0.479}}}, "structure": {"cell": {"a": 3.964, "c": 18.991}, "sites": [["Li", "3a", 0, 0, 0], ["Bi", "3b", 0, 0, 0.5], ["S", "6c", 0, 0, 0.2539]], "relaxed_in": "r²SCAN", "starting_structure": "a calculated one from the Materials Project"}, "ground_state": {"method": "r²SCAN", "program": "our DFT code", "energy_above_hull_meV_per_atom": 0, "magnetic_order": "none"}, "notes_on_the_results": {"notes": ["By Löwdin's projections, Bi's p orbital along the axis of Vzz holds 0.70 electrons, and the two across it 0.72 each on average. These counts move charge from anions to cations, so they compare only between sites with like neighbours, and to about 0.03 electron. In our tests an imbalance of under 0.2 electron followed the gradient poorly.", "The remaining notes are on the crystal's structure and ground state.", "Only estimates put some other structures of this formula higher, so one may still be lower. They rest on stored DFT results in our DFT code's r²SCAN+rVV10 and VASP's r²SCAN+rVV10, shifted by a fit to the scale of our DFT code's r²SCAN. Only the shift depends on structures that a learned potential relaxed."]}, "run_times": {"this_property": ["Our DFT code, r²SCAN single point with electric field gradients (4 atoms, 500 k-points, 800 eV cutoff): 10 s on 4 vCPUs (Intel Xeon).", "Our DFT code, r²SCAN single point (4 atoms, 500 k-points): 6 s on 4 vCPUs (Intel Xeon).", "Together these used 64 vCPU-seconds."]}}